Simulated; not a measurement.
{"step": "cyclo[C(CH2O)CHCHCHCH]* → cyclo[C(CH2)CHCHCHCH]* + O*", "face": "Ir(100)", "about": "Part of a network of reactions for the thermal atomic layer deposition of Ir on itself. The slab was cut from the crystal at rev-vdW-DF2's lattice (a = 3.859 Å), and is 7.7 Å thick, with its lowest 60% of atoms held. In rev-vdW-DF2 its surface energy is 22% above that of the lowest face that was tried, (111). In rev-vdW-DF2's tests of this slab with Cl, CO and an adatom, a finer k-mesh than the energies' moved an energy of adsorption by up to 0.009 eV (0.5%), a wider cell (where the site was the same) by 0.02 eV (0.9%), and more held layers by 0.06 eV (3.3%), where the percentages are of those energies' mean size. This face is as it was cut. A real clean Ir(100) takes on a denser, nearly hexagonal top layer, which many adsorbates undo, and which wasn't calculated.", "method": "Plane-wave PAW DFT in our DFT code. rev-vdW-DF2 made the structures and vibrations, from starts that learned potentials proposed, and r²SCAN+rVV10, optB88-vdW and RPBE are single points on those structures. optB88-vdW is close kin to rev-vdW-DF2, so their agreement shows little, and RPBE has no dispersion, so it binds large fragments too weakly. A star marks what is adsorbed. Each fragment is alone in its cell on a clean face, where a film that grows is crowded and rough. Energies are electronic, with no zero-point energy unless they say so. The slab is Ir80, with its lowest 48 atoms held, in a cell of 1.19 nm² by 25 Å, with a dipole correction. Its k-mesh is 2×2 shifted for structures and 3×3 shifted for energies, which are extrapolated from a Gaussian smearing of 0.2 eV. Each energy had a search for lower electronic states. rev-vdW-DF2's also tested for a magnet, and the other methods have spin only where it found one. Wavenumbers are with the slab held still, so by the reduced mass the stretch of a bond to one of its atoms is too low, by up to about half where that atom is much the lighter. Reactants and products are each at their lowest found, and apart, from runs that aren't among those timed here. Atoms count as bonded within 1.22 times the sum of their covalent radii plus 0.1 Å, and hollows of different stacking aren't told apart.", "search": "The learned potential PET-MAD began 18 scans and 40 guesses with the bonds half made, and refined the lowest, which it also tried at 24 other places. Another learned potential climbed from 32 copies of the lowest tops. DFT tried 1 of the lowest paths, and a lower one may exist. Moves between sites and conformers are taken to be faster than the step. One calculator jumped between all these structures, which is the likely cause of any warning on its trajectory's energy.", "known_errors": ["Against 15 barriers of small molecules on Ru, Rh, Ir and NiAl, derived from measurements (three are those of functionals that match molecular beams, one of them RPBE), the mean absolute error was 0.41 eV (46% of the mean size) in rev-vdW-DF2, 0.50 (55%) in r²SCAN+rVV10, 0.35 (39%) in optB88-vdW and 0.16 (18%) in RPBE. On average rev-vdW-DF2 put the 7 from the gas 0.56 eV (77%) too low, the 5 splittings on the surface 0.29 eV (31%) too low and the 3 recombinations 0.28 eV (22%) too high. In rev-vdW-DF2, 29 differences between them of over 0.2 eV (0.87 on average) were 58% off, and 86% had the right sign. So rev-vdW-DF2 missed our pass mark (0.2 eV and 25%, with differences under 50% off and 85% right in sign). RPBE met it. Trends between faces are barely tested. No measured case had a halogen, a precursor or a large ligand, or was on Mo or a silicide.", "A random 162 steps were searched again on PET-MAD alone, about three times as hard and from another seed. In rev-vdW-DF2 its top was over 0.1 eV lower (about 14% of a typical barrier) in 24, and that much higher in 11. Only 10 of the lower ones were converged saddles that lead to the products, and those were at most 0.5 eV lower.", "As a test of the program alone, VASP made r²SCAN+rVV10 single points on the same structures for 1099 steps of smaller fragments without spin. Its barriers differed from our DFT code's by a mean 0.004 eV (0.6% of their mean size), and by at most 0.03."], "outcome": "The top is a saddle that was converged on DFT's forces, with a negative curvature along its mode. DFT relaxations from its two sides gave the structures before and after it. Those could stop at 0.05 eV/Å, so either may be a shelf and no true minimum.", "top_above_the_reactants_eV": {"rev-vdW-DF2": 0.87, "r²SCAN+rVV10": 1.03, "optB88-vdW": 0.78, "RPBE": 0.78, "range": "0.25 eV, 29% of their mean size (0.25 eV without RPBE)"}, "reaction_energy_eV": {"rev-vdW-DF2": -0.23, "r²SCAN+rVV10": -0.23, "optB88-vdW": -0.26, "RPBE": -0.31, "range": "0.08 eV, 31% of their mean size (0.03 eV without RPBE)", "signs": "agree"}, "rates": {"about": "By transition-state theory, at kT/h over the highest in free energy of the top and the two sides, with no tunnelling, diffusion or count of equivalent paths. Where two fragments meet, a constant is per site, and is to be multiplied by both coverages. The adsorbate's atoms vibrate harmonically on a rigid slab, with imaginary modes and those under 50 cm⁻¹ raised to that, which understates the entropy of what is loosely bound.", "°C": [200, 300, 400], "forward": {"rev-vdW-DF2_zero_point_change_to_the_top_eV": -0.07, "rev-vdW-DF2_prefactor_over_the_top_at_300_°C_per_s": "1.3e+13", "log10_rate_constant_per_s": {"rev-vdW-DF2": [4.5, 6.1, 7.2], "r²SCAN+rVV10": [2.8, 4.7, 6.0], "optB88-vdW": [5.5, 6.9, 7.9], "RPBE": [5.5, 6.9, 7.9], "range": [2.7, 2.2, 1.9], "range_without_RPBE": [2.7, 2.2, 1.9]}}, "backward": {"rev-vdW-DF2_zero_point_change_to_the_top_eV": -0.03, "rev-vdW-DF2_prefactor_over_the_top_at_300_°C_per_s": "5.1e+12", "log10_rate_constant_per_s": {"rev-vdW-DF2": [1.2, 3.3, 4.7], "r²SCAN+rVV10": [-0.5, 1.8, 3.5], "optB88-vdW": [1.9, 3.8, 5.1], "RPBE": [1.4, 3.4, 4.8], "range": [2.4, 2.0, 1.6], "range_without_RPBE": [2.4, 2.0, 1.6]}}}, "in_rev-vdW-DF2": {"apart": {"cyclo[C(CH2O)CHCHCHCH]*": "O to 2 Ir; C to 2 Ir; C to 1 Ir (×4)", "cyclo[C(CH2)CHCHCHCH]*": "C to 1 Ir (×6)", "O*": "O to 2 Ir"}, "along_the_path": {"before": {"eV_against_the_top_on_the_structures_mesh": -0.87, "parting_O1–C2_Å": 1.44, "bonded": "O to 2 Ir; C to 2 Ir; C to 1 Ir (×4)"}, "top": {"eV_against_the_top_on_the_structures_mesh": 0.0, "parting_O1–C2_Å": 2.19, "bonded": "O to 2 Ir; C to 1 Ir (×4)"}, "after": {"eV_against_the_top_on_the_structures_mesh": -0.01, "parting_O1–C2_Å": 2.47, "bonded": "O to 2 Ir; C to 1 Ir (×4)"}}, "at_the_top": {"bonds_to_the_slab_Å": {"O1–Ir(s)": [1.96, 1.96], "C6–Ir(s)": [2.17], "C8–Ir(s)": [2.15], "C10–Ir(s)": [2.15], "C12–Ir(s)": [2.17]}, "own_bonds_Å": {"C2–C5": 1.38, "C5–C6": 1.47, "C6–C8": 1.5, "C8–C10": 1.51, "C5–C12": 1.47, "C10–C12": 1.5}, "bader_charge_e": -0.77, "bader_charges_e": {"O1": -0.75, "C2": 0.05, "C5": -0.02, "C6": -0.1, "C8": -0.1, "C10": -0.1, "C12": -0.1}, "work_function_eV": {"clean": 5.81, "with_it": 4.92}, "d_band_centre_of_the_bonded_atoms_when_clean_eV": -2.02, "largest_move_of_a_slab_atom_Å": 0.12, "wavenumbers_cm-1": "165i 106 132 155 228 334 356 392 432 436 459 598 611 649 718 744 832 853 871 889 903 910 928 935 974 1009 1161 1192 1235 1236 1273 1390 1493 2990 3002 3046 3047 3066 3161", "structure_Å": "O1 0.00 0.00 1.44; C2 0.00 1.47 3.06; H3 -0.93 1.03 3.40; H4 0.93 1.03 3.40; C5 0.00 2.71 2.45; C6 -1.19 3.51 2.12; H7 -2.13 3.29 2.62; C8 -0.75 4.94 2.00; H9 -1.25 5.67 2.66; C10 0.75 4.94 2.00; H11 1.25 5.67 2.66; C12 1.19 3.51 2.12; H13 2.14 3.29 2.62; Ir(s) -1.43 0.07 0.10; Ir(s) 1.43 0.07 0.10; Ir(s) -1.40 2.85 0.06; Ir(s) -1.36 5.53 0.03; Ir(s) 1.36 5.53 0.03; Ir(s) 1.40 2.85 0.06"}}, "run_times": ["a search for a fragment's poses with the learned potential PET-MAD (93 atoms): 1,002 s on 16 vCPUs (AMD EPYC).", "a search for a step's saddles with the learned potential PET-MAD (93 atoms): 1,310 s on 16 vCPUs (AMD EPYC).", "rev-vdW-DF2 search for a saddle and its ends in our DFT code, with the learned potential PET-MAD choosing the steps (93 atoms): 401 s on 16 vCPUs (AMD EPYC).", "rev-vdW-DF2 relaxation of a slab in our DFT code (80 atoms): 58 s on 16 vCPUs (Intel Xeon).", "rev-vdW-DF2 single point on a slab in our DFT code, with a search for lower electronic states, 3 runs (80 to 93 atoms): 29 to 858 s each on 16 vCPUs (AMD EPYC, Intel Xeon).", "r²SCAN+rVV10 single point on a slab in our DFT code, with a search for lower electronic states, 2 runs (80 to 93 atoms): 193 to 516 s each on 16 vCPUs (AMD EPYC, Intel Xeon).", "optB88-vdW single point on a slab in our DFT code, with a search for lower electronic states, 2 runs (80 to 93 atoms): 49 to 211 s each on 16 vCPUs (AMD EPYC, Intel Xeon).", "RPBE single point on a slab in our DFT code, with a search for lower electronic states, 2 runs (80 to 93 atoms): 56 to 179 s each on 16 vCPUs (AMD EPYC, Intel Xeon).", "searches for saddles and their ends with a learned potential, and not DFT (93 atoms): 10 s on one shared H100.", "rev-vdW-DF2 force constants of an adsorbate by finite differences in our DFT code, 3 runs (93 atoms): 612 to 1,308 s each on 16 vCPUs (AMD EPYC, Intel Xeon)."]}